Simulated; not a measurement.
{"formula": "Tl2SrPaBr8", "space_group": "P2/m", "property": "refractive index and optical absorption", "method": {"name": "r²SCAN+rVV10 by independent particles, moved to HSE06's gap, without excitons, local fields, phonons or spin–orbit coupling", "program": "dft", "known_error": "We have no test on magnets, and in our tests on 54 other crystals with direct gaps over 1.2 eV, it missed the refractive index measured below the gap by 3% on average."}, "notes": ["Spin–orbit coupling, which is left out, splits a partly filled f shell, and may change the gap and this spectrum markedly.", "The onsets share the error of HSE06's gap. We have no test on such magnets, and in our tests on four magnetic dioxides of actinides HSE06 missed the measured gap by 0.3 eV on average.", "Coordinates of k are in the reciprocal axes of the conventional cell.", "The remaining notes are on the crystal's structure and ground state.", "Few compounds of Pa have been made, so a missing competing phase is likelier than usual.", "A partly filled 5f shell has several states in r²SCAN, and a calculation can end in one that is up to 0.1 eV per atom above the lowest, with another gap and another ranking of the magnetic orders.", "r²SCAN puts the filled 5f levels of protactinium too high and the empty ones too low, so the real gap may be much wider than r²SCAN's, as it was by 1.5 to 2 eV in our tests of three dioxides.", "With spin–orbit coupling a gap in r²SCAN+rVV10 is usually too narrow, so it needn't be nearer the real one than the gap without.", "r²SCAN+rVV10 can choose the wrong magnetic order, or give one to a crystal that really has none."], "caution": "Some of these results are doubtful; see the notes after them.", "values": {"refractive_index_at_long_wavelengths": 1.8, "electronic_permittivity": 3.24, "refractive_index_at_589_nm": 1.83, "refractive_index_at_589_nm_by_polarisation": {"at 24° from c": 1.79, "along b": 1.84, "at 29° from a": 1.87}, "birefringence_at_long_wavelengths": 0.076, "birefringence_at_589_nm": 0.083, "abbe_number": 33, "onset_of_direct_absorption_at_1_per_μm_eV": 4.62, "onset_above_band_gap_eV": 1.35, "onset_of_direct_absorption_at_10_per_μm_eV": 6.02, "direct_absorption_at_589_nm_per_μm": 0, "efficiency_of_an_ideal_solar_cell_0.5_μm_thick_by_direct_absorption_percent": 0.2}, "structure": {"cell": {"a": 7.57, "b": 9.051, "c": 6.739, "beta": 95.12}, "sites": [["Tl", "2i", 0, 0.2468, 0], ["Sr", "1g", 0.5, 0, 0.5], ["Pa", "1h", 0.5, 0.5, 0.5], ["Br", "2m", 0.2736, 0, 0.1167], ["Br", "2n", 0.3062, 0.5, 0.1349], ["Br", "4o", 0.2735, 0.2713, 0.6165]], "relaxed_in": "r²SCAN+rVV10", "starting_structure": "a calculated one from the Alexandria database"}, "ground_state": {"method": "r²SCAN+rVV10", "program": "dft", "energy_above_hull_meV_per_atom": 86, "magnetic_order": "ferromagnetic", "kind_of_order_is_decided_in_this_method": false}, "notes_on_the_results": {"notes": ["Every transition is moved up by 2.11 eV, which makes the least direct gap 3.27 eV, as in HSE06. That is also its band gap.", "The transition across r²SCAN+rVV10's least direct gap, at the zone-boundary point k = (0, 0.5, 0.5), is forbidden or nearly so: its Kane energy 2|p|²/m is under 0.01 eV. No transition at that point up to 3.0 eV higher has a mean Kane energy of 1 eV.", "Direct absorption that is under 1 per μm, but can still matter in a thick piece, begins at the least direct gap of 3.27 eV.", "Some polarisation reaches 1 per μm at 4.31 eV, and at 4.66 eV all of them do, a spread of 0.35 eV. The first polarisation lies at 33° from c and the last nearly perpendicular to the bc plane, 48° apart. In between, the strongest absorption falls back to 1.6 per μm, at 4.58 eV.", "Up to 10 eV, the mean ε₂, smoothed by 0.1 eV, has a peak of 6.3 at 8.1 eV.", "The shift exceeds the gap that it corrects, so the strength of the absorption near the edge is uncertain. Where that absorption is strong, the index is uncertain too, even at long wavelengths. In a magnet one shift for all transitions is crude, and those within an ion's own shell, which colour many such crystals, are missing. With Tl and Pa, spin–orbit coupling could lower the edge by anything from almost nothing to about 1.2 eV, and no value from this spectrum is corrected for that. If p, d or f levels of Tl and Pa form a band edge, spin–orbit coupling mixes them, which can brighten a weak or forbidden transition, though not one that parity forbids, and can shrink the spread between polarisations. r²SCAN+rVV10 misplaces the f levels of Pa, so the transitions from or to them are unreliable.", "The remaining notes are on the crystal's structure and ground state.", "The crystal's relaxation moved far from the starting structure.", "Started from a learned potential's guess instead, DFT relaxes the crystal into another form, with space group P2/m and 37.65 Å³ per atom, which is 8 meV per atom lower, and which the energy above the hull doesn't count.", "The ground state's moments on protactinium are the spins alone, without the orbital moments that spin–orbit coupling brings. The real moments on protactinium, and their order, may be quite different, or they may vanish.", "The magnetic order is undecided, since the lowest states are too close to rank with confidence."]}, "run_times": {"this_property": ["HSE06 single point with band energies, 2 runs (12 atoms, 20 k-points, bands at 7 k-points, spin-polarised): 9.4 to 12 min each on 16 vCPUs (Intel Xeon).", "PBEsol+U single point, 2 runs (12 atoms, 8 k-points, spin-polarised): 18 to 36 s each on 4 vCPUs (Intel Xeon).", "PBEsol+U search for the lowest filling of the orbitals (12 atoms, 8 k-points, spin-polarised, light settings): 56 s on 4 vCPUs (Intel Xeon).", "r²SCAN+rVV10 single point with independent-particle optics, 2 runs (12 atoms, 80 k-points, spin-polarised): 86 s (1 k-point for the optics, 39 empty bands) and 11 min (95 empty bands, k·p interpolation between the k-points) on 16 vCPUs (Intel Xeon).", "Together these used 9.2 vCPU-hours."]}}